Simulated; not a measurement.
{"formula": "Ba3Sc2TaO9", "space_group": "P-3m1", "property": "magnetocrystalline anisotropy and orbital moments", "method": {"name": "r²SCAN with spin–orbit coupling, by second variation with a local stand-in for r²SCAN's exchange–correlation kernel in the spins' response", "program": "dft", "known_error": "On 20 ferromagnetic metals in our tests, given their measured structures and orders, it had the measured easy direction for 15 and the anisotropy constant within a factor of two for 10, but another order can reverse its sign."}, "notes": ["These values belong to the calculated collinear order, which may well not be the real one, and another order would have others.", "The finest k-mesh has 1,920 points, with 122 empty bands and a smearing of 0.1 eV.", "An element's sites are numbered as they come in the structure.", "The remaining notes are on the crystal's structure and ground state.", "r²SCAN can give a metal moments that are too large, or that the real one lacks, and can choose the wrong order."], "caution": "The crystal's structure or ground state is in some doubt; see the notes after the results.", "structure": {"cell": {"a": 5.843, "c": 7.201}, "sites": [["Ba", "1a", 0, 0, 0], ["Ba", "2d", "1/3", "2/3", 0.3292], ["Sc", "2d", "1/3", "2/3", 0.8308], ["Ta", "1b", 0, 0, 0.5], ["O", "3e", 0.5, 0, 0], ["O", "6i", 0.1612, 0.8388, 0.6593]], "relaxed_in": "r²SCAN", "starting_structure": "a calculated one from the Alexandria database"}, "values": {"anisotropy_constant_MJ_per_m3": null}, "ground_state": {"method": "r²SCAN", "program": "dft", "energy_above_hull_meV_per_atom": 31, "magnetic_order": "ferromagnetic", "kind_of_order_is_decided_in_this_method": false}, "notes_on_the_results": {"notes": ["None of the figures below is given as a value, since it is an oxide or a halide that comes out as a metal, which is often false and then spoils the anisotropy.", "Spin–orbit coupling is added to the collinear state by second variation. In r²SCAN the spin moments within atomic spheres are O1 0.24, O2 0.05 μB. The net spin moment gives μ₀M = 0.05 T.", "The spins come out lying in the plane at right angles to c. Along c they cost 0.0068 meV per magnetic atom more, so K = −0.0153 MJ/m³, to within about 0.0079 from the k-points and their smearing.", "Orbital moments within atomic spheres, in second variation, with the spins along c and then along a, and positive where parallel to the atom's spin: O1 0.006 and 0.004 μB.", "The remaining notes are on the crystal's structure and ground state.", "The magnetic order is undecided, since the lowest states are too close to rank with confidence.", "The ground state's Fermi level lies about 0.2 eV below a gap of about 3.7 eV, with 1 hole between them for every 15 atoms. The crystal's carriers and moments are those of holes in its anions' p bands. A functional without exact exchange spreads such holes too far, and so can a hybrid on the same symmetric structure. A real crystal would probably trap them, on single anions or in bonds between two, and not be a magnetic metal."]}, "run_times": {"this_property": ["r²SCAN single point with force-theorem magnetic anisotropy, 2 runs (15 atoms, 240 k-points, spin-polarised): 27 s and 81 s (1,920-point k-mesh for the non-self-consistent bands) on 16 vCPUs (AMD EPYC).", "pymatgen, Ewald sums of magnetic dipoles: 1 s on 4 vCPUs (AMD EPYC).", "Together these used 29 vCPU-minutes."]}}